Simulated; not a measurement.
{"formula": "TiAuSi2", "space_group": "Cmcm", "property": "electric field gradients and quadrupole couplings", "method": {"name": "r²SCAN", "program": "dft", "known_error": "These runs use's own PAW data, which differ from the ground state's."}, "notes": ["The gradients are for atoms at rest. Vzz is the tensor's principal value of largest size. A coupling is the size of eQVzz/h, for the isotope's tabulated quadrupole moment Q (Stone, IAEA, INDC(NDS)-0833, 2021). A site's number counts its element's sites in the structure's order.", "Spin–orbit coupling is left out, which can move the gradients at and beside Au. In our tests it moved some heavy elements' by next to nothing, and Bi's in Bi₂Se₃ by over half."], "caution": "Some of these results are doubtful; see the notes after them.", "values": {"sites": {"Ti": {"Vzz_1e21_V_per_m2": -2.63, "asymmetry": 0.42, "isotope": "49Ti", "quadrupole_coupling_size_MHz": 15.7, "highest_NQR_line_MHz": 3.31}, "Au": {"Vzz_1e21_V_per_m2": -16.9, "asymmetry": 0.4, "Vzz_axis": "along b (towards a neighbouring Si)", "isotope": "197Au", "quadrupole_coupling_size_MHz": 224, "highest_NQR_line_MHz": 115}, "Si1": {"Vzz_1e21_V_per_m2": -6.87, "asymmetry": 0.1}, "Si2": {"Vzz_1e21_V_per_m2": -1.66, "asymmetry": 0.23}}}, "structure": {"cell": {"a": 3.574, "b": 18.811, "c": 3.74}, "sites": [["Ti", "4c", 0, 0.0681, 0.25], ["Au", "4c", 0, 0.3329, 0.25], ["Si", "4c", 0, 0.2035, 0.25], ["Si", "4c", 0, 0.4629, 0.25]], "relaxed_in": "r²SCAN", "starting_structure": "a calculated one from the Alexandria database"}, "ground_state": {"method": "r²SCAN", "program": "dft", "energy_above_hull_meV_per_atom": 98, "magnetic_order": "none"}, "notes_on_the_results": {"notes": ["By Löwdin's projections in the DFT code, Au's d orbitals hold 9.49 electrons, and dxy + dx²−y² − (dxz + dyz)/2 − dz² is +0.09, with z along the axis of Vzz. These counts move charge from anions to cations, so they compare only between sites with like neighbours, and to about 0.03 electron. A positive imbalance makes Vzz more positive, but uneven p orbitals, which aren't counted, often outweigh it.", "The gradient at Au is less sure than the known error says. Those of linear gold(I) were 11 to 38% too small, and those of square-planar gold(III) up to 1.9 mm/s off, most of all where the measured one is near zero.", "At Ti, Si1 and Si2, a coarser mesh of k-points may change the gradient by up to a quarter, or by 0.04 × 10²¹ V/m² where it is small."]}, "run_times": {"this_property": ["r²SCAN single point with electric field gradients (8 atoms, 3,250 k-points): 2.6 min on 4 vCPUs (Intel Xeon).", "r²SCAN single point with electric field gradients on a coarser k-mesh as a check (8 atoms, 1,620 k-points): 44 s on 4 vCPUs (Intel Xeon).", "r²SCAN single point (8 atoms, 720 k-points): 25 s on 4 vCPUs (Intel Xeon).", "Together these used 15 vCPU-minutes."]}}